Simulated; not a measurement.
{"property": "capture of carriers at a defect's level", "host": "monoclinic HfO₂", "formula": "HfO2", "space_group": "P2_1/c", "defect": "F on a site of O next to an interstitial H", "symbol": "F_O–H_i", "level": "(+1/0)", "lies_on": "site 2 of O's 2 kinds (3 Hf at a mean 2.08 Å in the crystal)", "method": "Every value is calculated by DFT, and not measured, in our plane-wave PAW DFT code. Each is under its method's name: the screened hybrid HSE06; DD-r²SCAN, which is r²SCAN with a share of 1/ε∞ = 0.22 of unscreened exact exchange; the middle-range hybrid HISS; or plain r²SCAN, whose gap is too narrow. The cell has 144 sites, on r²SCAN's lattice, with one mean-value k-point and smooth cutoffs centred on 510 eV (HSE06 and HISS) and 570 eV (DD-r²SCAN and r²SCAN). Each charge's start came from a search of many sites, shapes and spins in r²SCAN and HSE06, on an earlier build. HSE06 relaxed those starts. To find two states that a downhill path joins, one charge's structure is then given the other charge and relaxed. Each method relaxed both states at those spins, and followed each along the line through the minima, with closed shells kept unpolarised. Lower electronic states were searched for at both minima's structures, and not at the other points. The points take a looser SCF tolerance than the default, which moved a test's energy by under 0.2 meV. Where the carrier leaves its orbital on the defect, the difference of the two curves is extended as a straight line. Levels have Kumagai and Oba's correction (Phys. Rev. B 89, 195205), and count from that method's own band edges. The ions beyond the cell are added, as a second vibration that a point charge displaces, to the relaxation energies, Huang–Rhys factors, light, barriers and cross-sections. Cross-sections follow Alkauskas, Yan and Van de Walle (Phys. Rev. B 90, 075202), on each method's anharmonic curves. All take HSE06's electron–phonon coupling with the bands within 26 meV of the edge, uncorrected for the cell's charge, and a point charge's Sommerfeld factor at HSE06's harmonic mean mass. That analysis is by our own code. There is no spin–orbit coupling, dispersion term, vibrational entropy or narrowing of the gap by vibrations.", "lab_check": {"result": "This kind missed most of the marks that were set before it was compared with measurements. Only its levels passed. The figures are HSE06's, mostly for Si, Ge and GaN, and no gate oxide or silicon nitride was checked.", "levels": "Passed in HSE06 and DD-r²SCAN, and missed in the other two. 55 of 57 were found, and missed by 0.13 eV on average (10% of the gap), and by up to 0.67. DD-r²SCAN's missed by 0.13, HISS's by 0.18 and r²SCAN's by 0.28. Differences within a host missed by 0.14 eV, which is 90% of their mean size, though those over 0.2 eV had the right sign in 93% of pairs. The only three in oxides (Ga₂O₃ and ZnO) were all about 0.4 eV too shallow (34 to 71% of their depth). HSE06's gaps of GaN and AlN are 8% too narrow, and the other hybrids' 5 to 16% too wide. Oxides' gaps may be further off.", "relaxation_energies": "Missed. 20 were too large by 0.17 eV on average (53% of the measured mean), as an offset and not a factor, and the other hybrids' were larger still. In GaN about 0.07 eV of that comes from how the measured ones are defined. Changes within a host were good to 28%, and those over 0.1 eV had the right sign in 96% of pairs. Ten phonon energies were 37% too low, largely as they leave out the ions beyond the cell.", "light": "Missed. All 16 energies were too low, by 0.45 eV on average (17%; DD-r²SCAN's missed by 12% and HISS's by 11%) and by up to 1.3 in ZnO, though changes over 0.2 eV within a host all had the right sign. Ten widths in GaN were within 11% on average, but their order was unreliable.", "cross_sections": "Missed badly. 30 of 44 got a value. The 16 that release under three times their relaxation energy were off by a median factor of 10, and by up to 10⁵. The other 14 were off by a median factor of about 6,000, and by up to 10¹⁰ or more, nearly all too low, as were all 7 at attractive centres.", "barriers": "Missed. The cross-sections' own had a value for only 11, which missed by 0.02 eV on average, or as much as their size. Of the 16 classical barriers on the curves, 8 were under 0.1 eV, and the rest were 0.12 to 2.3 eV. So a high barrier or a small cross-section here doesn't show that the real capture is slow."}, "known_error": "A random sample, of 69 levels of 25 defects, was repeated in HSE06 in a cell about twice as large, at one k-point. In gaps over 2 eV the levels moved by 0.3% of the gap on average, the relaxation energies by 1.5% of their mean and the barriers by 5% of theirs. In narrower gaps those were 1.3%, 7% and 27%, the last mostly in a few cases. Cross-sections typically moved under twofold, but at worst by over 10⁵ (in Ge). By the later, fuller set of those repeats, about one in nine distances between the minima, and one in seven Huang–Rhys factors, moved by 10% or more. Searching 26 crossings in all coordinates changed their barriers by about 20% of their mean, and lowered 5 by over 0.1 eV. In a small cell, VASP's HSE06 repeated 172 sums of the two relaxation energies to 0.3% of their mean in the wider gaps, and to 0.5% in the narrower. In one more it ended in another electronic state, and was 55% higher. A barrier that rests on an extended curve is rough. Searching 61 defects again, with three times the random moves, found a lower state at 7 of their 183 stable charges (4%).", "definitions": "Q is the mass-weighted distance along the straight line from the higher charge's minimum (x = 0) to the lower's (x = 1). A charge's relaxation energy is its energy at the other's structure above its own minimum. Its phonon energy is from the cell's curvature along Q about that minimum, and its Huang–Rhys factor counts the phonons in its relaxation. A barrier on the curves is the least classical energy at which the two states meet, with the carrier at its band's edge. Tunnelling or a crossing off the line can make a real activation energy far lower, and a repulsive centre's field adds to it. Marcus's is (released − λ)²/4λ, for the mean relaxation energy λ, where the two are within twofold. A capture is inverted if it releases more than the final charge's relaxation energy. Light's energies are vertical ones, between the level and that band's edge. They're given where they lie in the gap and both charges keep the carrier on the defect, and don't show that it glows. A width is at half height, for a Gaussian. It takes one vibration along the line for all those in the cell, and so is narrower than they would give wherever soft and stiff ones both take part. A cross-section is for direct capture by many phonons alone, into one final structure, and is the coefficient over √(3kT/m), with the density-of-states mass. It leaves out capture through excited or hydrogen-like states, other vibrations, Auger capture and light, so a real one can be far larger. The carrier is taken to be in its band, though many oxides trap holes by themselves. A host's atom between the sites, with an empty site beside it, has sometimes just swung aside by about 1 Å, with its bonds whole. A small v is a vacancy.", "notes_with_values_in_HSE06_unless_they_name_another_method": ["In this host HSE06 traps a hole with no defect, about 0.11 eV from its band's edge. So a defect binds one only by as much as its level is deeper than that.", "Some of these results are doubtful; see the notes after them."], "band_gap_eV": {"HSE06": 5.72, "DD-r²SCAN": 6.58, "HISS": 6.58, "r²SCAN": 4.59}, "level_above_valence_band_eV": {"HSE06": 2.18, "DD-r²SCAN": 2.69, "HISS": 2.78, "r²SCAN": 1.48}, "distance_between_the_minima_u½Å": {"HSE06": 3.75, "DD-r²SCAN": 3.79, "HISS": 3.79, "r²SCAN": 3.79}, "longest_move_of_an_atom_Å": {"HSE06": 0.9, "DD-r²SCAN": 0.86, "HISS": 0.85, "r²SCAN": 0.86}, "part_of_each_relaxation_energy_from_ions_beyond_the_cell_eV": 0.28, "states": [{"charge": 1, "net_spin_μB": 1, "structure_in_HSE06": "One F lies on a 3-fold site of O, with 1 H at 2.12 Å, 3 Hf at 2.16 to 2.28 Å and 4 O at 2.50 to 2.69 Å. One H lies between the sites, with 2 O at 1.84 to 2.13 Å, 1 F at 2.12 Å and 1 Hf at 2.12 Å. Those two atoms are 2.12 Å apart.", "relaxation_energy_eV": {"HSE06": 1.67, "DD-r²SCAN": 1.78, "HISS": 1.89, "r²SCAN": 1.49}, "phonon_energy_meV": {"HSE06": 32, "DD-r²SCAN": 32, "HISS": 33, "r²SCAN": 30}, "Huang_Rhys_factor": {"HSE06": 47.0, "DD-r²SCAN": 50.0, "HISS": 52.0, "r²SCAN": 43.0}}, {"charge": 0, "net_spin_μB": 0, "structure_in_HSE06": "One F lies 0.47 Å from a 3-fold site of O, with 1 H at 2.13 Å, 3 Hf at 2.15 to 2.28 Å and 5 O at 2.52 to 2.64 Å. One H lies between the sites, with 2 Hf at 2.00 to 2.07 Å, 1 F at 2.13 Å and 3 O at 2.18 to 2.26 Å. Those two atoms are 2.13 Å apart.", "relaxation_energy_eV": {"HSE06": 2.3, "DD-r²SCAN": 2.34, "HISS": 2.4, "r²SCAN": 2.16}, "phonon_energy_meV": {"HSE06": 47, "DD-r²SCAN": 47, "HISS": 47, "r²SCAN": 45}, "Huang_Rhys_factor": {"HSE06": 46.0, "DD-r²SCAN": 48.0, "HISS": 49.0, "r²SCAN": 45.0}}], "electron_capture": {"reaction": "F_O–H_i(+1) + e⁻ → F_O–H_i(0)", "centre": "attractive", "energy_released_eV": {"HSE06": 3.54, "DD-r²SCAN": 3.89, "HISS": 3.79, "r²SCAN": 3.11}, "Marcus's_barrier_eV": {"HSE06": 0.3, "DD-r²SCAN": 0.41, "HISS": 0.32, "r²SCAN": 0.22}, "emitted_light_eV": {"HSE06": 1.24, "DD-r²SCAN": 1.55, "HISS": 1.39, "r²SCAN": 0.94}, "its_width_at_0_K_eV": {"HSE06": 0.65, "DD-r²SCAN": 0.66, "HISS": 0.67, "r²SCAN": 0.62}, "absorbed_light_that_frees_the_carrier_eV": {"HSE06": 5.21, "DD-r²SCAN": 5.67, "HISS": 5.68}, "doubts_on_the_cross_section": "With the coupling at F_O–H_i(+1) instead, HSE06 gives 3.4e-17 cm². An attractive centre often captures much faster through its hydrogen-like states.", "direct_multiphonon_cross_section_at_300_K_cm²": {"HSE06": 8.6e-16, "DD-r²SCAN": 3.3e-17, "HISS": 2.6e-16, "r²SCAN": 8.4e-15}, "its_range_among_the_hybrids_in_decades": 1.4, "in_HSE06": {"coupling_eV_per_u½Å": 0.036, "coupling_taken_at": "F_O–H_i(0)", "Sommerfeld_factor_at_300_K": 10.0, "coefficient_at_300_K_cm³_per_s": 8e-09, "cross_section_cm²": {"150 K": 3.5e-16, "450 K": 2.1e-15}, "its_activation_energy_near_300_K_eV": 0.05}}, "hole_capture": {"reaction": "F_O–H_i(0) + h⁺ → F_O–H_i(+1)", "centre": "neutral", "energy_released_eV": {"HSE06": 2.18, "DD-r²SCAN": 2.69, "HISS": 2.78, "r²SCAN": 1.48}, "barrier_on_the_curves_eV": {"HSE06": 0.09, "r²SCAN": 0.0}, "Marcus's_barrier_eV": {"HSE06": 0.0, "DD-r²SCAN": 0.05, "HISS": 0.05, "r²SCAN": 0.02}, "emitted_light_eV": {"HSE06": 0.51, "DD-r²SCAN": 0.91, "HISS": 0.89}, "its_width_at_0_K_eV": {"DD-r²SCAN": 0.55, "HISS": 0.57}, "absorbed_light_that_frees_the_carrier_eV": {"HSE06": 4.48, "DD-r²SCAN": 5.03, "HISS": 5.18, "r²SCAN": 3.64}, "direct_multiphonon_cross_section_at_300_K_cm²": {"HSE06": 1.6e-16, "DD-r²SCAN": 4.8e-18, "HISS": 8.4e-18, "r²SCAN": 1.3e-15}, "its_range_among_the_hybrids_in_decades": 1.5, "in_HSE06": {"coupling_eV_per_u½Å": 0.0046, "coupling_taken_at": "F_O–H_i(+1)", "Sommerfeld_factor_at_300_K": 1.0, "coefficient_at_300_K_cm³_per_s": 1e-09, "cross_section_cm²": {"150 K": 1.8e-16, "450 K": 1.7e-16}, "its_activation_energy_near_300_K_eV": 0.0}}, "agreement_between_methods": {"the_level_lies": {"in the gap's lower half": "HSE06, DD-r²SCAN, HISS and r²SCAN"}, "the_lower_barrier_on_the_curves_is": {"the hole's": "HSE06, DD-r²SCAN, HISS and r²SCAN"}, "the_electron's_capture_is": {"inverted": "HSE06, DD-r²SCAN, HISS and r²SCAN"}, "the_hole's_capture_is": {"inverted": "HSE06, DD-r²SCAN and HISS", "not inverted": "r²SCAN"}, "range_of_λ_among_the_hybrids_as_percent_of_its_mean": 8}, "atoms_in_HSE06": {"orbital_that_takes_the_carrier": "By Löwdin's projections at x = 0.5 and one k-point, which can make like atoms differ, it has 45% on H1 (mostly s), 12% on Hf1 (mostly d), 9% on O4 (mostly p), 5% on O2 (mostly p) and 5% on Hf3 (mostly d), and 2% on the half of the atoms that is furthest from the defect.", "bonds_and_near_distances_that_change_most_Å_from_+1_to_0": ["Hf3–H1 2.920 → 2.000", "Hf5–H1 3.168 → 2.524", "Hf6–O9 2.245 → 2.102", "O10–Hf3 2.106 → 2.212", "O12–Hf3 2.097 → 2.185", "O11–Hf1 2.244 → 2.309"], "columns": "atom | place at x = 0, in Å from the defect's middle | move to x = 1, in Å | moments at x = 0 and 1, in μB | Bader charges likewise", "nearest_atoms": ["F1 | 0.32 -0.61 -0.80 | 0.17 -0.16 -0.16 | 0.03 0.00 | -0.82 -0.82", "H1 | -0.32 0.61 0.80 | -0.57 -0.61 -0.33 | 0.42 0.00 | -0.02 -0.54", "O1 | 0.71 2.03 0.25 | 0.03 0.03 -0.02 | 0.11 0.00 | -1.33 -1.36", "Hf1 | -1.42 0.17 2.56 | 0.01 -0.02 -0.10 | 0.13 0.00 | 2.73 2.72", "O2 | -2.13 1.67 1.16 | -0.01 0.03 0.01 | 0.06 0.00 | -1.40 -1.40", "Hf2 | 2.04 0.65 -0.48 | -0.03 0.00 0.00 | 0.02 0.00 | 2.77 2.77", "Hf3 | -1.06 -2.10 0.02 | 0.02 0.14 0.07 | 0.02 0.00 | 2.79 2.72", "O3 | 0.29 1.28 2.88 | 0.02 -0.06 -0.07 | 0.03 0.00 | -1.35 -1.36", "O4 | -0.27 -1.40 1.86 | -0.07 -0.14 0.16 | 0.07 0.00 | -1.35 -1.35", "Hf4 | -0.58 0.21 -2.73 | 0.01 -0.01 -0.01 | 0.00 0.00 | 2.78 2.78", "O5 | -2.01 -0.96 -1.65 | 0.00 0.03 -0.01 | 0.00 0.00 | -1.41 -1.41", "O6 | 1.15 1.24 -2.33 | 0.00 0.00 -0.01 | 0.00 0.00 | -1.36 -1.37", "O7 | 0.61 -1.32 -3.37 | 0.01 0.02 -0.06 | 0.00 0.00 | -1.36 -1.35", "O8 | 0.72 -3.07 0.23 | -0.01 0.01 0.04 | 0.00 0.00 | -1.36 -1.36", "O9 | -2.58 -0.88 0.94 | -0.20 -0.07 0.05 | 0.01 0.00 | -1.41 -1.40", "Hf5 | -3.22 0.60 -0.47 | 0.06 -0.02 0.02 | 0.01 0.00 | 2.77 2.77", "O10 | -1.67 -3.49 -1.44 | 0.00 0.05 0.01 | 0.00 0.00 | -1.41 -1.41", "O11 | -2.52 1.71 3.77 | 0.00 0.00 -0.02 | 0.00 0.00 | -1.41 -1.41", "O12 | -2.08 -3.54 1.16 | -0.01 0.00 0.01 | 0.00 0.00 | -1.40 -1.40", "Hf6 | -3.67 -2.42 2.15 | -0.01 -0.01 0.02 | 0.00 0.00 | 2.77 2.77"]}, "curves_in_HSE06": {"columns": "x | Q in u½Å | the cell's energy in eV above its own minimum, of F_O–H_i(+1) | of F_O–H_i(0). Brackets mark a point that the curve leaves out, as one charge's electrons are changing their state there or before it, and a dash one that wasn't obtained.", "points": ["-1.10 | -4.14 | 2.384 | –", "-0.81 | -3.02 | 1.388 | (5.210)", "-0.55 | -2.06 | 0.624 | (4.210)", "-0.29 | -1.10 | 0.167 | 3.127", "0.00 | 0.00 | 0.000 | 2.020", "0.12 | 0.47 | 0.026 | 1.620", "0.25 | 0.94 | 0.098 | 1.259", "0.38 | 1.41 | 0.213 | 0.934", "0.50 | 1.88 | 0.364 | 0.644", "0.62 | 2.35 | 0.553 | 0.394", "0.75 | 2.81 | 0.781 | 0.191", "0.88 | 3.28 | 1.054 | 0.053", "1.00 | 3.75 | 1.383 | 0.000", "1.21 | 4.54 | 2.100 | 0.189", "1.36 | 5.12 | (2.788) | 0.638", "1.52 | 5.69 | – | 1.433", "1.67 | 6.25 | – | 2.628"]}, "repeats": {"HSE06_in_96_sites_at_one_k_point": {"level_above_valence_band_eV": 2.18, "distance_u½Å": 3.76, "relaxation_energies_eV": [1.67, 2.31], "barriers_eV": {"electron": 0.24, "hole": 0.08}, "sum_of_that_cell's_own_two_relaxation_energies_at_those_structures_eV": {"HSE06 in our DFT code": 3.323, "HSE06 in VASP 6.6.1, at 600 eV": 3.323}}}, "host_crystal": {"primitive_cell_Å": ["5.1136 0.0000 -0.0068", "0.0000 5.1816 0.0000", "-0.8647 0.0000 5.2237"], "supercell_matrix": [[-1, 2, -1], [1, 2, 1], [2, -1, -1]], "nearest_image_Å": 12.4, "means_over_directions_in_r²SCAN": {"optical_permittivity": 4.55, "static_permittivity": 17.6, "mean_longitudinal_optical_phonon_meV": 83}, "masses_of_one_band_and_valley_in_HSE06": {"electron": {"density_of_states": 1.6, "harmonic_mean": 1.3}, "hole": {"density_of_states": 3.1, "harmonic_mean": 2.7}}}, "notes_on_the_results": {"notes_with_values_in_HSE06_unless_they_name_another_method": ["This F_O–H_i(+1) lies 0.06 eV above the lowest that was found at that charge, and so is metastable. The level between the two charges' lowest states is at 2.24 eV from the valence band's edge.", "F_O–H_i(+1) is never the lowest charge (a negative U), by at least 1.54 eV: +2 and 0 are equal at 3.78 eV from the valence band's edge.", "In HSE06, DD-r²SCAN, HISS and r²SCAN an atom moves by over 0.6 Å, so one straight vibration describes the change only roughly."]}, "run_times": ["HSE06 relaxation and search for lower electronic states in our DFT code, 4 runs (145 atoms): 31 to 42 s each on one H200.", "HSE06 in our DFT code: both charges' relaxations, the points of both curves, and the searches for lower electronic states, 2 runs (97 to 145 atoms): 153 to 258 s each on one H200.", "HSE06 relaxation of the perfect supercell, and band edges in the primitive cell, in our DFT code, 2 runs (96 to 144 atoms): 12 to 19 s each on one H200.", "HSE06 electron–phonon couplings with the band edges in our DFT code (145 atoms): 171 s on one H200.", "DD-r²SCAN in our DFT code: both charges' relaxations, the points of both curves, and the searches for lower electronic states (145 atoms): 391 s on one H200.", "DD-r²SCAN relaxation of the perfect supercell, and band edges in the primitive cell, in our DFT code (144 atoms): 26 s on one H200.", "HISS in our DFT code: both charges' relaxations, the points of both curves, and the searches for lower electronic states (145 atoms): 348 s on one H200.", "HISS relaxation of the perfect supercell, and band edges in the primitive cell, in our DFT code (144 atoms): 49 s on one H200.", "r²SCAN in our DFT code: both charges' relaxations, the points of both curves, and the searches for lower electronic states (145 atoms): 998 s on 32 vCPUs (AMD EPYC).", "r²SCAN relaxation of the perfect supercell, and band edges in the primitive cell, in our DFT code (144 atoms): 21 s on 32 vCPUs (AMD EPYC)."]}